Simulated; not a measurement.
{"formula": "PbCu6O2(SeO3)2Cl5", "space_group": "C2/m", "property": "magnetic ground state among collinear orders", "method": {"name": "r²SCAN+U+rVV10 (U = 3 eV on Cu)", "program": "dft", "known_error": "It can choose the wrong order, or give one to a crystal that really has none, and on three antiferromagnets of divalent Cu in our tests, r²SCAN with a U made the strongest coupling 1.3 to 1.9 times the measured one. Its competing phases and elements may have used any of our builds. Put on one zero, their energies agreed within 0.13 meV per atom in nine of ten, but about one magnetic run in fifty ended in another state."}, "notes": ["The moments are spins alone, and a site's is that within a sphere whose radius is about 0.4 of its atom's shortest bond.", "A label such as Cu3 counts that element's sites, in the structure's order.", "The values with spin–orbit coupling rest on a further run, with no atom moved and the spins started along c. All the others leave it out.", "In our tests on ten oxides and oxychlorides of divalent Cu, the gap in r²SCAN with a U missed measured ones by 0.4 eV on average, and was from 1.0 too narrow to 0.4 too wide.", "Where Cu is beyond divalent, the gap and the moments can be false: r²SCAN with a U gave both to LaCuO₃, whose films are paramagnetic metals (Wang et al., arXiv:2504.07369, 2025)."], "caution": "Some of these results are doubtful; see the notes after them.", "structure": {"cell": {"a": 18.312, "b": 6.056, "c": 15.375, "beta": 119.27}, "sites": [["Pb", "4i", 0.207, 0, 0.3611], ["Cu", "2a", 0, 0, 0], ["Cu", "2d", 0, 0.5, 0.5], ["Cu", "4i", 0.0683, 0, 0.4655], ["Cu", "4i", 0.3482, 0, 0.1636], ["Cu", "4i", 0.4389, 0, 0.0444], ["Cu", "8j", 0.0134, 0.2458, 0.2565], ["Se", "4i", 0.1305, 0, 0.7091], ["Se", "4i", 0.3556, 0, 0.7996], ["Cl", "4i", 0.0632, 0, 0.917], ["Cl", "4i", 0.2124, 0, 0.5598], ["Cl", "4i", 0.2339, 0, 0.1806], ["Cl", "4i", 0.3001, 0, 0.9912], ["Cl", "4i", 0.4138, 0, 0.5543], ["O", "4i", 0.0546, 0, 0.5841], ["O", "4i", 0.0692, 0, 0.3425], ["O", "4i", 0.4395, 0, 0.918], ["O", "4i", 0.4588, 0, 0.1772], ["O", "8j", 0.0951, 0.2199, 0.7454], ["O", "8j", 0.1179, 0.2836, 0.2503]], "relaxed_in": "r²SCAN+U+rVV10 (U = 3 eV on Cu)", "starting_structure": "a measured one from the Crystallography Open Database"}, "values": {"magnetic_order": "antiferromagnetic", "kind_of_order_is_decided_in_this_method": true, "net_moment_μB_per_formula_unit": 0.0, "site_moments_μB": {"Cu3": [0.66, -0.66], "Cu4": [0.66, -0.66], "Cu5": [0.66, -0.66], "Cu6": [0.69, -0.69], "Cl2": [0.06, -0.06], "Cl3": [0.04, -0.04], "Cl4": [0.12, -0.12], "O2": [0.22, -0.22], "O4": [0.05, -0.05], "O6": [0.04, -0.04]}, "with_spin_orbit": {"sizes_of_spin_moments_μB": {"Cu": {"from": 0.0, "to": 0.69}, "O": {"from": 0.0, "to": 0.22}}}, "without_it_on_the_same_k_points": {"sizes_of_spin_moments_μB": {"Cu": {"from": 0.0, "to": 0.69}, "O": {"from": 0.0, "to": 0.22}}}, "list_of_orders": [{"order": "the ground state's order (spins opposed in none of the Cu6–Cu6 pairs at 2.97 Å, none of the Cu4–Cu5 pairs at 3.02 Å, all of the Cu4–Cu6 pairs at 3.04 Å, none of the Cu3–Cu6 pairs at 3.22 Å, all of the Cu4–Cu4 pairs at 5.47 Å and all of the Cu3–Cu5 pairs at 6.46 Å)", "energy_meV_per_magnetic_atom": -16.0}, {"order": "spins opposed in none of the Cu6–Cu6 pairs at 2.97 Å, none of the Cu4–Cu5 pairs at 3.02 Å, all of the Cu4–Cu6 pairs at 3.04 Å, none of the Cu3–Cu6 pairs at 3.22 Å, none of the Cu4–Cu4 pairs at 5.47 Å and all of the Cu3–Cu5 pairs at 6.46 Å", "energy_meV_per_magnetic_atom": -16.0}, {"order": "spins opposed in none of the Cu6–Cu6 pairs at 2.97 Å, none of the Cu4–Cu5 pairs at 3.02 Å, all of the Cu4–Cu6 pairs at 3.04 Å, all of the Cu3–Cu6 pairs at 3.22 Å, all of the Cu4–Cu4 pairs at 5.47 Å and none of the Cu3–Cu5 pairs at 6.46 Å", "energy_meV_per_magnetic_atom": -14.6}, {"order": "spins opposed in all of the Cu6–Cu6 pairs at 2.97 Å, none of the Cu4–Cu5 pairs at 3.02 Å, half of the Cu4–Cu6 pairs at 3.04 Å, half of the Cu3–Cu6 pairs at 3.22 Å, all of the Cu4–Cu4 pairs at 5.47 Å and none of the Cu3–Cu5 pairs at 6.46 Å", "energy_meV_per_magnetic_atom": -9.8}, {"order": "parallel spins", "energy_meV_per_magnetic_atom": 0}]}, "ground_state": {"method": "r²SCAN+U+rVV10", "program": "dft", "energy_above_hull_meV_per_atom": 13}, "notes_on_the_results": {"notes": ["By their coarse meshes of k-points, the list's energies can be several meV off.", "Spins are parallel out to 3.01 Å, and opposed in all of the Cu4–Cu6 pairs at 3.05 Å and in none of the Cu6–Cu6 pairs at 3.08 Å. The spins form (001) layers 0.9 to 2.8 Å apart, two up and two down.", "This is the lowest state found from 61 collinear starts. The list's distances and energies, per magnetic atom, are from rougher runs with fewer k-points, on the structure relaxed from parallel spins. With the two compared states relaxed and with the full k-points, this state lies 17.1 meV per magnetic atom below parallel spins. The list leaves out further states, from −14.4 up. The atoms that count as magnetic here are 5/6 of the Cu.", "The electrons with a U may settle in several states, and this is the lowest that a search found in this cell."]}}